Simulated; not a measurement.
{"formula": "C7H10Cl3NO4", "space_group": "P3_1", "property": "effective masses", "method": {"name": "r²SCAN+rVV10 without spin–orbit coupling or phonons, as the bare bands' conductivity masses, averaged over each edge's carriers at 300 K", "program": "The DFT code and BoltzTraP2 26.3.1"}, "notes": ["A carrier's mass is the harmonic mean over directions.", "The distance to the next band is the least at one k-point, among the states within 0.1 eV of the edge.", "A density-of-states mass gives the effective density of states at 300 K, and can lie under the conductivity mass where a band isn't parabolic.", "Values are capped at 50 mₑ. A heavier mass is only rough, and the interpolation's noise can make it far too light.", "Coordinates of k are in the reciprocal axes of the conventional cell.", "The remaining notes are on the crystal's structure and ground state.", "In a crystal of molecules, the gap in r²SCAN+rVV10 was typically 35 to 45% narrower than by G₀W₀ in our tests."], "caution": "Some of these results are doubtful; see the notes after them.", "structure": {"cell": {"a": 9.617, "c": 9.944}, "sites": [["C", "3a", 0.0194, 0.2444, 0], ["C", "3a", 0.0454, 0.305, 0.514], ["C", "3a", 0.0579, 0.5083, 0.9503], ["C", "3a", 0.1359, 0.4237, 0.0222], ["C", "3a", 0.3655, 0.1387, 0.2169], ["C", "3a", 0.3783, 0.1447, 0.6696], ["C", "3a", 0.4332, 0.1953, 0.8131], ["H", "3a", 0.0379, 0.2052, 0.9022], ["H", "3a", 0.029, 0.169, 0.0767], ["H", "3a", 0.062, 0.6066, 1.0074], ["H", "3a", 0.1073, 0.5517, 0.8508], ["H", "3a", 0.1479, 0.4514, 0.1295], ["H", "3a", 0.206, 0.7448, 0.649], ["H", "3a", 0.3526, 0.2306, 0.9792], ["H", "3a", 0.3678, 0.2386, 0.6175], ["H", "3a", 0.4979, 0.1416, 0.4983], ["H", "3a", 0.6136, 0.1903, 0.6349], ["O", "3a", 0.3313, 0.2235, 0.8788], ["O", "3a", 0.3671, 0.2357, 0.1332], ["O", "3a", 0.4406, 0.1691, 0.3244], ["O", "3a", 0.553, 0.2014, 0.8599], ["N", "3a", 0.4981, 0.1165, 0.5987], ["Cl", "3a", 0.0852, 0.1779, 0.4105], ["Cl", "3a", 0.1002, 0.4867, 0.4254], ["Cl", "3a", 0.1632, 0.3495, 0.6622]], "relaxed_in": "r²SCAN+rVV10", "starting_structure": "a measured one from the Crystallography Open Database"}, "values": {"electron_mass_mₑ": 14, "electron_masses_by_direction_mₑ": {"in the ab plane": 15, "along c": 11}, "electron_density_of_states_mass_mₑ": 12, "effective_density_of_conduction_states_at_300_K_per_cm3": 1e+21, "conduction_bottom_at": "near k = (0.33, 0.33, 0.34)", "distance_to_the_next_conduction_band_eV": 0.0, "hole_mass_mₑ": 42, "hole_masses_by_direction_mₑ": {"in the ab plane": "over 50", "along c": 21}, "hole_density_of_states_mass_mₑ": 17, "effective_density_of_valence_states_at_300_K_per_cm3": 1.7e+21, "valence_top_at": "near k = (0.33, 0.33, 0.34)", "distance_to_the_next_valence_band_eV": 0.0}, "ground_state": {"method": "r²SCAN+rVV10", "program": "dft", "energy_above_hull_meV_per_atom": 226, "magnetic_order": "none"}, "notes_on_the_results": {"notes": ["Holes, whose edge lies at a point near k = (0.33, 0.33, 0.34): 80 mₑ in the ab plane and 21.4 along c, with a harmonic mean of 41.7. Their density-of-states mass, with all bands and valleys, is 16.5 mₑ. At the edge's own wavevector, the next band lies 0.07 eV lower. Among the states within 0.1 eV of the edge, that vertical distance falls to zero.", "HSE06 puts the conduction bottom at L, so the electrons' masses may differ from these.", "HSE06 puts the valence top at A, so the holes' masses may differ from these."], "on_the_method": {"known_error": "We have no test on crystals of molecules or on bands as narrow as its electrons' and holes', whose masses depend strongly on the functional, and whose real carriers often hop as small polarons."}}, "run_times": {"this_property": ["r²SCAN+rVV10 single point with band energies, 6 runs (75 atoms, 18 k-points): from 27 s (bands at 9 k-points) to 5.3 min (bands at 320 k-points) on 16 vCPUs (Intel Xeon), summing to 12 min.", "BoltzTraP2, band interpolation and Boltzmann transport (75 atoms, 13 bands, 125 irreducible k-points): 5 s on 4 vCPUs (AMD EPYC).", "Together these used 3.2 vCPU-hours."]}}